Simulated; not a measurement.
{"formula": "Rb2K5Au3O2", "space_group": "I4/mmm", "property": "spin–orbit splittings at the band edges", "method": {"name": "r²SCAN with spin–orbit coupling", "program": "dft", "known_error": "In our tests on 11 semiconductors with no atom heavier than tellurium, r²SCAN's split-off energies were typically 5% under the measured ones (in Carrier and Wei, arXiv:cond-mat/0403409), while its gaps are usually too narrow, and its spin splittings have had only one test against measurement (Sakano et al., arXiv:1205.3005)."}, "notes": ["The bands, and so the gap, were made self-consistent with spin–orbit coupling, with no atom moved.", "The crystal has an inversion, which with time reversal keeps every level twofold, so no band's spins are split.", "Coordinates of k are in the reciprocal axes of the conventional cell.", "The remaining notes are on the crystal's structure and ground state.", "In an intermetallic compound, boride, carbide or silicide of a transition metal, the gap in r²SCAN can be too wide as well as too narrow."], "values": {"r²SCAN_gap_without_the_coupling_eV": 0.79, "r²SCAN_gap_with_the_coupling_eV": 0.73, "valence_top_at": "zone-boundary point k = (0, 0, 1)", "conduction_bottom_at": "zone-boundary point k = (0.5, 0, 0.5)", "valence_spin_splitting_meV": 0, "valence_spin_splitting_coefficient_α_eV_Å": 0, "conduction_spin_splitting_meV": 0, "conduction_spin_splitting_coefficient_α_eV_Å": 0}, "structure": {"cell": {"a": 5.225, "c": 27.674}, "sites": [["Rb", "4e", 0, 0, 0.1919], ["K", "2a", 0, 0, 0], ["K", "8g", 0, 0.5, 0.0934], ["Au", "2b", 0, 0, 0.5], ["Au", "4e", 0, 0, 0.3205], ["O", "4e", 0, 0, 0.095]], "relaxed_in": "r²SCAN", "starting_structure": "a calculated one from the Alexandria database"}, "ground_state": {"method": "r²SCAN", "program": "dft", "energy_above_hull_meV_per_atom": 15, "magnetic_order": "none"}, "notes_on_the_results": {"notes": ["Without the coupling, neither edge is a threefold level that lies clear of the other bands, so no split-off energy is given."]}, "run_times": {"this_property": ["r²SCAN+SOC single point with band energies (12 atoms, 49 k-points, with a search for the band edges over many further k-points): 36 s on 16 vCPUs (Intel Xeon)."]}}